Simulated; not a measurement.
{"formula": "Bi3TcO7", "space_group": "P2_1", "property": "Bader charges", "method": {"name": "r²SCAN, with Bader's analysis of the density", "program": "our DFT code", "known_error": "In our tests on over 100 crystals, our DFT code's and VASP's mean charges of an element differed by 0.01 e in the median, and by about 0.3 e at most, in perchlorates, where our DFT code's match a calculation with all the electrons."}, "notes": ["Sites are numbered by element in the order of the structure's list, and are given only where an element's atoms differ by 0.05 e or more.", "A Bader charge is not an oxidation state: in a salt it's usually smaller, and in an alloy it also counts how the atoms share the space.", "Our own script averages the atoms' charges, and gives any maximum of the density on a bond between two like atoms of a non-metal or metalloid to those atoms.", "Electrons between the atoms, as in an electride, count as an atom's unless the density has a maximum there.", "The values leave out spin–orbit coupling.", "The remaining notes are on the crystal's structure and ground state.", "Without a U, r²SCAN can turn an insulating oxide or halide with moments into a metal.", "r²SCAN can give a metal moments that are too large, or that the real one lacks, and can choose the wrong order."], "values": {"mean_charges_e": {"Bi": 1.99, "Tc": 2.32, "O": -1.18}, "charges_of_unlike_sites_e": {"Bi1": 2.02, "Bi2": 1.94, "Bi3": 2.01, "O1": -1.15, "O2": -1.08, "O3": -1.18, "O4": -1.14, "O5": -1.2, "O6": -1.28, "O7": -1.26}, "mean_basin_volumes_Å3": {"Bi": 17.8, "Tc": 10.1, "O": 13.5}}, "structure": {"cell": {"a": 6.643, "b": 7.52, "c": 6.657, "beta": 107.8}, "sites": [["Bi", "2a", 0.0004, 0, 0.0207], ["Bi", "2a", 0.4609, 0.243, 0.95], ["Bi", "2a", 0.4786, 0.9947, 0.4911], ["Tc", "2a", 0.0041, 0.7426, 0.5034], ["O", "2a", 0.0195, 0.7808, 0.7943], ["O", "2a", 0.0505, 0.991, 0.45], ["O", "2a", 0.0684, 0.2004, 0.8075], ["O", "2a", 0.3062, 0.7054, 0.57], ["O", "2a", 0.3156, 0.2806, 0.5848], ["O", "2a", 0.3579, 0.9801, 0.1286], ["O", "2a", 0.3628, 0.5361, 0.1488]], "relaxed_in": "r²SCAN", "starting_structure": "a calculated one from the Alexandria database"}, "ground_state": {"method": "r²SCAN", "program": "our DFT code", "energy_above_hull_meV_per_atom": 35, "magnetic_order": "ferromagnetic"}, "notes_on_the_results": {"notes": ["The remaining notes are on the crystal's structure and ground state.", "The crystal's relaxation began in space group C222_1 with 22 atoms in the primitive cell, and didn't keep that symmetry."]}, "run_times": {"this_property": ["Our DFT code, r²SCAN single point with Bader charges (44 atoms, 192 k-points, spin-polarised): 9.1 min on 16 vCPUs (Intel Xeon)."]}}